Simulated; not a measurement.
{"material": "amorphous Sn₃₅In₂₆Ga₂₄Si₁₅ oxide", "nominal_atomic_percent": {"Ga": 8.73, "In": 9.45, "O": 63.64, "Si": 5.45, "Sn": 12.73}, "how_its_cells_were_made": "The learned potential PET-MAD-S 1.6 cooled 6 melts of about 100 atoms (starting temperature 3500 to 4000 K) at 76 to 89 K/ps, with its pressure corrected to DFT's, to 45% of their starting temperature, and then to 300 K in a few ps. VASP, in r²SCAN+rVV10 without spin, then relaxed each glass's atoms and volume at 0 K. Springs kept the hot anions from pairing. So fast a quench leaves more disorder than a real glass has, and the composition may really crystallise or unmix.", "cell": "Number 5 of 6. One cell's values scatter about the glass's.", "atoms_in_the_cell": {"Ga": 8, "In": 10, "O": 63, "Si": 5, "Sn": 13}, "structure": {"method": "A learned potential's quench, last relaxed in r²SCAN+rVV10 by our DFT code.", "cubic_cell_side_angstrom": 10.811, "positions_angstrom": {"Ga": [[6.93, 8.75, 10.1], [3.51, 1.11, 8.56], [7.43, 2.64, 4.3], [3.74, 5.83, 5.12], [3.45, 7.43, 8.37], [4.09, 5.77, 1.62], [5.23, 3.1, 6.26], [5.69, 8.48, 1.88]], "In": [[6.84, 1.44, 9.21], [6.61, 5.58, 3.93], [6.89, 3.96, 0.91], [6.16, 6.54, 7.1], [4.72, 0.43, 3.78], [9.93, 5.18, 4.35], [8.99, 7.5, 2.09], [0.61, 4.91, 1.36], [3.78, 4.22, 8.99], [7.09, 9.0, 4.94]], "O": [[7.77, 5.54, 0.09], [3.0, 10.31, 4.6], [5.99, 8.43, 8.32], [10.12, 6.85, 0.4], [9.76, 0.21, 7.84], [8.18, 4.12, 5.28], [2.5, 10.66, 9.69], [10.52, 3.64, 2.86], [5.22, 9.04, 0.1], [10.25, 0.15, 5.24], [5.47, 4.9, 5.74], [5.96, 9.68, 3.29], [8.45, 5.79, 3.02], [5.16, 0.24, 8.52], [5.85, 1.9, 5.0], [8.46, 7.98, 9.21], [0.74, 9.1, 3.75], [2.34, 6.83, 7.02], [8.88, 8.76, 3.91], [10.29, 6.76, 5.79], [1.86, 4.31, 8.07], [7.78, 10.31, 9.26], [2.38, 7.08, 4.43], [4.65, 4.39, 0.49], [9.21, 2.33, 0.98], [4.52, 7.41, 5.75], [9.88, 4.67, 7.91], [1.97, 1.04, 7.47], [10.65, 2.34, 6.77], [6.66, 3.72, 2.94], [1.27, 9.01, 1.03], [6.05, 2.12, 0.23], [5.64, 6.64, 2.22], [3.68, 9.18, 7.53], [6.39, 2.99, 7.78], [3.79, 5.13, 3.32], [1.83, 1.98, 4.67], [8.72, 1.7, 3.48], [0.18, 6.47, 2.82], [2.65, 7.97, 9.89], [8.76, 9.03, 6.84], [10.5, 9.43, 9.35], [10.37, 4.28, 10.49], [7.55, 5.45, 8.11], [0.1, 6.76, 8.78], [0.25, 1.75, 10.0], [8.22, 1.72, 6.37], [3.85, 2.63, 7.38], [0.27, 1.04, 2.45], [5.81, 10.07, 6.13], [4.61, 6.03, 8.58], [3.18, 4.0, 5.44], [3.73, 0.39, 1.44], [3.39, 2.41, 9.89], [4.27, 2.31, 2.97], [0.73, 4.49, 5.52], [7.16, 7.02, 5.35], [2.21, 3.38, 1.64], [8.59, 2.68, 9.27], [1.03, 9.22, 6.5], [7.47, 8.51, 1.09], [3.63, 8.47, 2.11], [2.31, 6.24, 1.18]], "Si": [[9.7, 1.11, 6.44], [8.99, 9.45, 8.43], [9.85, 2.74, 10.33], [9.89, 2.15, 2.48], [5.26, 9.69, 7.58]], "Sn": [[1.78, 7.7, 2.62], [4.06, 2.33, 0.94], [1.75, 2.93, 6.56], [0.73, 0.29, 8.82], [8.26, 3.68, 7.29], [0.64, 5.74, 7.13], [1.1, 0.22, 4.04], [2.77, 8.57, 5.75], [0.68, 7.92, 10.27], [3.25, 9.56, 0.41], [9.07, 5.92, 9.46], [2.72, 3.42, 3.56], [10.22, 8.71, 5.41]]}}, "density": {"method": "The volume that VASP's r²SCAN+rVV10 gave after the learned potential's quench.", "known_error": "It was 4% from the measured density (root mean square) in 45 oxide glasses and dense films.", "g_per_cm3": 5.78}, "thermal_conductivity": {"method": "Calculated by the harmonic theory of Allen and Feldman, in r²SCAN+rVV10 without spin, by our plane-wave PAW DFT code. That relaxed the cell's atoms again at its volume, to 0.003 eV/Å, and found its force constants by perturbation theory, at 500 eV and Γ. They were interpolated to 4×4×4 wavevectors, with the long-ranged forces of the Born charges. A mode's diffusivity sums its couplings to the others by the heat flux, and we gave that sum's delta function a Gaussian's standard deviation of 1.1 meV, which is four spacings of the lower half of the modes. The modes have Bose–Einstein statistics, and the structure is frozen at every temperature. Anharmonicity, the long free paths of sound waves, any electrons' heat and a film's interfaces are left out.", "known_error": "It usually reads low, and it failed its check on films. For about 55 bulk oxide glasses at room temperature, it gave a median 0.8 of the measured value, and 0.65 to 1.1 for eight in ten. About a quarter of those were measured as diffusivities, which we multiplied by our own heat capacities. For 19 oxide and nitride films the median was 0.8 too, but that range was 0.5 to 1.6, and it predicted the changes between one laboratory's films no better than assuming none. In–Zn and In–Ga–Zn oxides read 0.45 to 0.75, and no oxide of Hf or Zr could be checked. Other temperatures are nearly unchecked, and the cold values can be much lower still, as Si₃N₄'s was at 100 K.", "at_300_k_w_per_m_k": 0.736, "along_x_y_and_z_at_300_k_w_per_m_k": [0.719, 0.768, 0.723], "by_temperature_w_per_m_k": {"100 K": 0.403, "150 K": 0.535, "200 K": 0.627, "250 K": 0.691, "300 K": 0.736, "400 K": 0.793, "500 K": 0.824, "600 K": 0.843}}, "dielectric_response": {"method": "Perturbation theory in r²SCAN+rVV10 by our DFT code, on a shifted 2×2×2 mesh, with the ions' part from the harmonic modes at Γ. One soft mode can dominate that part in a cell.", "known_error": "These weren't themselves checked against measurements. In 356 oxide cells both constants were a median 2% above those of a method in VASP, whose static constant erred by about 25% against measured oxides. That one was 1.6 to 1.8 times too high for five of nine films with much La or Zr, and only 0.4 to 0.6 of the four highest measured constants, those of Nb₂O₅, SrTa₂O₆, LaLuO₃ and a bismuth borate.", "electronic_dielectric_constant": 3.84, "static_dielectric_constant": 13.3, "mean_born_charges_e": {"Ga": 3.0, "In": 3.26, "O": -2.0, "Si": 3.45, "Sn": 4.02}}, "run_times": ["r²SCAN+rVV10 relaxation, perturbation theory with a field and Allen–Feldman sums in our DFT code (99 atoms): 657 s on 16 vCPUs (AMD EPYC)."]}